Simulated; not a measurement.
{"material": "amorphous Si₇₅N₂₅ at 2.448 g/cm³", "family": "covalent amorphous films", "design": {"base": "Si", "second": "N", "second_percent": 25, "third": null, "third_percent": 0, "fourth": null, "fourth_percent": 0, "packing": 96}, "nominal_atomic_percent": {"N": 25.0, "Si": 75.0}, "method": "One cell of this glass, which learned potentials quenched from the melt and DFT then relaxed. One cell's values scatter about the glass's. Springs hindered gas molecules from forming while it was hot, and where there is Si they also hinder any O from bonding to C or H. The density is an input. So fast a quench leaves far more dangling bonds than a real film has, and the composition may really crystallise or unmix. VASP then calculated the cells in r²SCAN+rVV10 at one k-point, without spin. A cell counts as relaxed if no force is over 0.15 eV/Å. A learned potential proposes how the ions follow a strain or a field, and directions in which it slides are pinned. That can leave one cell's modulus a fifth too high. The moduli are Voigt's averages, an upper bound. Neighbours are counted within 0.4 Å of the sum of their covalent radii but not across four-membered rings, and their means are over the atoms other than hydrogen. The mean bond length averages each kind of bond's median, and leaves out bonds to hydrogen. The formation energy is from the elements' crystals and molecules, whose runs had their own cutoff and k-meshes, with no correction. The electrons' responses are plain r²SCAN's. The spectrum is of independent electrons on a finer mesh, with the empty bands raised by HSE06's shift. The index is at 633 nm, from ε∞ in a finite field, with that spectrum's dispersion. A defect's absorption can pull a cell's index below √ε∞.", "check_against_measurements": {"summary": "Against measurements on deposited films, at their measured densities, this method's mean error, and its root-mean-square error in a change, were: Young's modulus 15% high and 31% (9 cases, and 4 with no value); index 31% high and 76% (10 cases, and 7 with no value); dielectric constant κ 4% low and 23% (13 cases, and 1 with no value). Over amorphous materials of all sorts, they were 1% high and 2% for 50 bond lengths, and 1% high and 13% for 53 coordination numbers. The index did no better than predicting no change. No formation energy or thermal conductivity was compared.", "properties": {"Young's modulus": {"bar": "missed, with an error in a change of 31%, against a bar of 22% and 143% for predicting no change", "least_change_taken_as_resolved": "37%"}, "dielectric constant κ": {"bar": "missed, with an error in a change of 23%, against a bar of 15% and 40% for predicting no change", "least_change_taken_as_resolved": "27%"}, "mean bond length": {"bar": "missed, with an error in a change of 2.7% among films, against a bar of 2% and 22% for predicting no change", "least_change_taken_as_resolved": "4%"}, "mean coordination number": {"bar": "missed, with an error in a change of 13% (15% among films), against a bar of 10% and 69% for predicting no change", "least_change_taken_as_resolved": "17%"}}, "failed": {"refractive index": "an error in a change of 76%, against a bar of 3.5% and 18% for predicting no change"}}, "atoms_in_the_cell": {"N": 26, "Si": 77}, "density_g_per_cm3": 2.448, "youngs_modulus_gpa": 141.335, "mean_coordination": 3.728, "mean_bond_length_angstrom": 2.117, "formation_energy_ev_per_atom": -0.262, "pressure_gpa": -2.021, "refractive_index": 3.63, "bulk_modulus_gpa": 90.304, "shear_modulus_gpa": 57.029, "electronic_dielectric_constant": 10.884, "hse06_gap_between_levels_at_gamma_ev": 1.01, "failures": ["It gave no ions' response. The learned potential, which proposes the ions' moves, kept sliding into other minima."], "structure_from_the_learned_potential": {"cubic_cell_side_angstrom": 11.967, "positions_angstrom": {"N": [[9.883, 3.032, 8.104], [4.002, 4.971, 7.998], [3.933, 0.335, 5.441], [10.017, 0.569, 6.585], [11.109, 11.558, 4.189], [7.901, 3.302, 10.011], [11.399, 6.447, 5.464], [9.96, 5.316, 9.96], [8.62, 0.707, 9.108], [4.697, 0.124, 2.696], [2.284, 5.632, 5.696], [1.787, 10.543, 4.768], [7.591, 1.87, 6.665], [4.483, 9.725, 4.155], [5.013, 4.609, 5.787], [1.091, 1.407, 4.957], [8.519, 1.023, 4.116], [9.647, 11.654, 1.85], [7.476, 3.847, 4.603], [3.117, 2.294, 3.309], [0.355, 3.955, 6.618], [5.744, 2.131, 4.43], [2.95, 2.799, 6.532], [0.315, 3.743, 9.46], [0.409, 1.664, 7.588], [3.643, 9.764, 6.753]], "Si": [[0.576, 8.436, 11.819], [10.472, 5.617, 4.212], [1.036, 5.016, 1.71], [4.8, 4.746, 2.477], [11.902, 6.205, 0.096], [6.85, 7.014, 3.797], [8.732, 1.123, 2.326], [7.057, 9.907, 1.504], [8.25, 8.72, 3.184], [5.831, 9.558, 11.499], [11.007, 8.17, 5.043], [7.202, 1.696, 9.779], [0.926, 6.78, 8.494], [3.736, 2.87, 1.725], [0.952, 2.645, 10.67], [7.807, 5.689, 7.467], [11.608, 3.143, 8.007], [1.277, 2.458, 6.307], [4.026, 1.376, 6.89], [9.052, 1.585, 7.553], [5.829, 11.548, 10.166], [3.52, 5.742, 11.264], [7.11, 3.725, 11.525], [0.666, 5.664, 6.396], [2.33, 3.851, 0.166], [9.565, 9.39, 9.332], [9.598, 11.871, 5.014], [2.659, 11.754, 0.229], [1.065, 9.05, 9.399], [7.284, 9.679, 7.015], [8.908, 9.629, 5.285], [11.602, 10.964, 9.285], [1.741, 0.47, 10.137], [8.566, 4.751, 1.035], [9.899, 0.213, 10.574], [5.659, 4.627, 7.448], [4.354, 1.208, 3.996], [0.801, 0.658, 1.499], [4.954, 10.392, 2.617], [4.671, 0.885, 1.083], [10.04, 2.999, 1.688], [8.192, 5.368, 5.061], [5.722, 3.887, 4.408], [1.391, 2.044, 3.378], [3.181, 9.869, 8.464], [0.07, 8.988, 2.187], [2.766, 7.599, 0.567], [11.196, 11.191, 2.488], [7.431, 2.116, 4.933], [2.72, 7.019, 4.628], [11.198, 1.796, 0.004], [4.863, 8.03, 4.68], [3.417, 4.499, 6.422], [6.634, 5.893, 1.743], [9.653, 6.206, 11.508], [4.537, 8.004, 8.913], [1.194, 8.924, 4.33], [3.185, 6.128, 8.996], [11.622, 0.138, 7.243], [10.267, 7.574, 2.831], [11.686, 3.804, 3.15], [8.002, 7.884, 8.38], [5.11, 8.761, 6.835], [6.139, 2.262, 7.662], [8.98, 10.812, 0.447], [7.794, 10.986, 8.932], [6.441, 7.713, 10.179], [3.458, 10.635, 5.293], [5.872, 5.818, 11.488], [11.728, 5.334, 9.933], [2.876, 6.219, 2.479], [6.909, 1.364, 0.331], [9.959, 8.689, 11.525], [3.708, 0.125, 8.946], [8.954, 4.258, 9.011], [3.78, 9.681, 0.664], [0.578, 11.732, 5.154]]}}, "structure_relaxed_by_dft": {"cubic_cell_side_angstrom": 11.967, "positions_angstrom": {"N": [[9.892, 2.986, 8.103], [3.98, 4.977, 7.966], [3.907, 0.324, 5.43], [10.052, 0.52, 6.611], [11.095, 11.569, 4.172], [7.909, 3.17, 10.043], [11.377, 6.464, 5.487], [9.919, 5.222, 9.96], [8.66, 0.655, 9.091], [4.715, 0.085, 2.724], [2.261, 5.647, 5.662], [1.777, 10.552, 4.705], [7.591, 1.866, 6.696], [4.49, 9.702, 4.174], [5.0, 4.62, 5.755], [1.077, 1.431, 4.927], [8.562, 1.077, 4.228], [9.605, 11.835, 1.891], [7.453, 3.852, 4.61], [3.139, 2.262, 3.272], [0.348, 3.977, 6.618], [5.739, 2.121, 4.45], [2.946, 2.812, 6.483], [0.314, 3.759, 9.454], [0.436, 1.673, 7.575], [3.592, 9.744, 6.739]], "Si": [[0.872, 8.38, 11.855], [10.471, 5.633, 4.211], [1.009, 5.085, 1.632], [4.804, 4.727, 2.452], [11.82, 6.321, 0.052], [6.836, 7.031, 3.762], [8.757, 1.296, 2.49], [7.146, 9.903, 1.496], [8.299, 8.711, 3.167], [5.909, 9.612, 11.465], [11.017, 8.174, 5.045], [7.158, 1.611, 9.672], [0.898, 6.768, 8.5], [3.774, 2.836, 1.692], [0.944, 2.662, 10.668], [7.798, 5.65, 7.474], [11.615, 3.139, 8.0], [1.27, 2.48, 6.283], [4.023, 1.392, 6.848], [9.072, 1.547, 7.545], [5.859, 11.608, 10.053], [3.566, 5.673, 11.248], [7.237, 3.64, 11.597], [0.656, 5.685, 6.401], [2.325, 3.835, 0.172], [9.479, 9.259, 9.476], [9.601, 11.85, 5.044], [2.711, 11.737, 0.23], [1.024, 9.034, 9.442], [7.273, 9.599, 6.991], [8.896, 9.615, 5.268], [11.783, 11.068, 9.382], [1.807, 0.504, 10.145], [8.645, 4.76, 1.075], [9.954, 0.196, 10.529], [5.638, 4.617, 7.42], [4.365, 1.185, 3.992], [0.821, 0.645, 1.486], [5.002, 10.36, 2.648], [4.769, 0.838, 1.113], [10.117, 3.047, 1.725], [8.177, 5.374, 5.049], [5.701, 3.876, 4.39], [1.407, 2.07, 3.349], [3.126, 9.862, 8.451], [11.966, 9.035, 2.064], [2.955, 7.568, 0.574], [11.14, 11.242, 2.456], [7.419, 2.137, 4.985], [2.706, 7.034, 4.601], [11.207, 1.802, 0.004], [4.856, 8.008, 4.696], [3.401, 4.517, 6.38], [6.667, 5.862, 1.732], [9.548, 6.185, 11.438], [4.454, 8.006, 8.939], [1.163, 8.945, 4.241], [3.163, 6.105, 9.003], [11.666, 0.13, 7.259], [10.286, 7.563, 2.783], [11.759, 3.869, 3.15], [7.927, 7.817, 8.416], [5.069, 8.74, 6.849], [6.116, 2.269, 7.64], [8.641, 11.45, 0.469], [7.853, 10.912, 8.874], [6.353, 7.676, 10.172], [3.434, 10.619, 5.276], [5.907, 5.725, 11.478], [11.687, 5.336, 9.923], [2.885, 6.21, 2.471], [7.061, 1.376, 0.695], [9.395, 8.551, 11.677], [3.717, 0.108, 8.883], [8.925, 4.168, 9.01], [3.876, 9.688, 0.659], [0.577, 11.746, 5.124]]}}, "run_times": ["melt and quenches on learned NEPs in LAMMPS, and an anneal on PET-MAD-S 1.6, 6 runs (97 to 103 atoms): 4,269 to 5,454 s each on 4 vCPUs (AMD EPYC).", "r²SCAN+rVV10 relaxation in VASP, 6 runs (97 to 103 atoms): 321 to 2,234 s each on 16 vCPUs (AMD EPYC).", "r²SCAN response to a field in VASP, 4 runs (97 to 103 atoms): 1,208 to 2,361 s each on 16 vCPUs (AMD EPYC, Intel Xeon).", "r²SCAN+rVV10 force constants in VASP, 3 runs (97 to 103 atoms): 583 to 1,027 s each on 16 vCPUs (AMD EPYC).", "r²SCAN+rVV10 elastic constants in VASP, 6 runs (97 to 103 atoms): 818 to 1,535 s each on 16 vCPUs (AMD EPYC).", "HSE06 levels in VASP, 4 runs (97 to 103 atoms): 105 to 157 s each on 16 vCPUs (AMD EPYC).", "r²SCAN optical spectrum in VASP, 4 runs (97 to 103 atoms): 308 to 857 s each on 16 vCPUs (AMD EPYC, Intel Xeon).", "r²SCAN+rVV10 force constants in VASP, with no result: 500 s on 16 vCPUs (AMD EPYC)."]}